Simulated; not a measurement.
{"formula": "Au2Sb3Xe2F19", "space_group": "P-1", "property": "refractive index and optical absorption", "method": {"name": "r²SCAN+rVV10 by independent particles, moved to HSE06's gap, without excitons, local fields, phonons or spin–orbit coupling", "program": "dft", "known_error": "In our tests on 54 crystals with direct gaps over 1.2 eV, it missed the refractive index measured below the gap by 3% on average, while Abbe numbers were about a quarter too high, and absorption near the edge was often only half the measured."}, "notes": ["The onsets share the error of HSE06's gap. In our tests on 31 oxides and halides of Zn, Cd, Ga, In, Ge, Sn or Sb, HSE06's gap was nearly always narrower than the measured one, by 0.55 eV on average.", "Coordinates of k are in the reciprocal axes of the conventional cell."], "caution": "Some of these results are doubtful; see the notes after them.", "values": {"refractive_index_at_long_wavelengths": 1.97, "electronic_permittivity": 4.09, "refractive_index_at_589_nm": 1.14, "refractive_index_at_589_nm_by_polarisation": {"at 48° from c": 0.0, "at 40° from a": 1.58, "at 42° from b": 1.86}, "birefringence_at_long_wavelengths": 1.05, "birefringence_at_589_nm": 1.855, "abbe_number": null, "onset_of_direct_absorption_at_1_per_μm_eV": 1.45, "onset_above_band_gap_eV": 0.06, "onset_of_direct_absorption_at_10_per_μm_eV": 1.45, "direct_absorption_at_589_nm_per_μm": 0, "efficiency_of_an_ideal_solar_cell_0.5_μm_thick_by_direct_absorption_percent": 13.4}, "structure": {"cell": {"a": 6.37, "b": 8.586, "c": 9.074, "alpha": 98.62, "beta": 100.2, "gamma": 112.44}, "sites": [["Au", "2i", 0.0332, 0.7168, 0.6507], ["Sb", "1a", 0, 0, 0], ["Sb", "2i", 0.4729, 0.247, 0.6165], ["Xe", "2i", 0.2537, 0.6197, 0.8656], ["F", "1g", 0, 0.5, 0.5], ["F", "2i", 0.0311, 0.9523, 0.7898], ["F", "2i", 0.1419, 0.2413, 0.0206], ["F", "2i", 0.1577, 0.2408, 0.5479], ["F", "2i", 0.2269, 0.7442, 0.3121], ["F", "2i", 0.2941, 0.0003, 0.0738], ["F", "2i", 0.321, 0.004, 0.5822], ["F", "2i", 0.4006, 0.5081, 0.3487], ["F", "2i", 0.4249, 0.273, 0.816], ["F", "2i", 0.4886, 0.2297, 0.4101]], "relaxed_in": "r²SCAN+rVV10", "starting_structure": "a calculated one from the Materials Project"}, "ground_state": {"method": "r²SCAN+rVV10", "program": "dft", "energy_above_hull_meV_per_atom": 1, "magnetic_order": "none"}, "notes_on_the_results": {"notes": ["Every transition is moved up by 0.41 eV, which makes the least direct gap 1.45 eV, as in HSE06. The band gap in HSE06 is 1.39 eV, and without phonons nothing is absorbed between the two.", "The transition across r²SCAN+rVV10's least direct gap, at a point near k = (0.31, 0.25, 0.17), is weak: its Kane energy 2|p|²/m is 0.38 eV, as a mean over polarisations. No transition at that point up to 3.0 eV higher has a mean Kane energy of 1 eV. But absorption is strong just above that gap, so the transition across the least direct gap doesn't describe the edge.", "Some polarisation reaches 1 per μm at 1.45 eV, but from 1.62 to 2.17 eV none does, and only at 4.01 eV do they all. The first polarisation lies at 48° from c and the last at 42° from a, 89° apart. In between, the strongest absorption falls back to 0.00 per μm, at 1.72 eV.", "Up to 8 eV, the mean ε₂, smoothed, has 6 peaks, of which the lowest in energy and the most prominent are 12 at 1.5 eV, 1.5 at 2.5 eV, 1.1 at 5.1 eV and 1.0 at 6.3 eV.", "Light of 589 nm lies above the direct gap, so the index there is the real part of a complex one, which we haven't tested and which can change fast with the wavelength. The mean index rises by 0.1526 from 656 to 486 nm, for an Abbe number of 1.0, which doesn't count, since the crystal absorbs at or near those wavelengths.", "The mean indices, the absorption, its onsets and the efficiency are from n and k averaged over the three principal polarisations, whose permittivities are the eigenvalues of the complex tensor. The electronic permittivity is the mean of those eigenvalues in the static limit, and so needn't be the mean index squared. At 589 nm the three polarisations have indices of 0.00, 1.58 and 1.86, and coefficients 4πk/λ of 14, under 0.01 and under 0.01 per μm. The onsets that are given for single polarisations are for linear ones, which needn't be these. Where the polarisations differ much, a real film or powder can be far from their mean, depending on its grains' size and orientation. For the first polarisation, ε₁ is negative, with next to no ε₂, so no transition absorbs that light and it is reflected. The index, which is the real part of a complex one, is then nearly zero. The coefficient only says how fast the light dies away inside the crystal, and counts as zero in the mean. Strong transitions at lower photon energies push at least one polarisation's ε₁ near or below zero there. Local fields and those transitions' lifetimes would move and weaken that resonance, so the values at this wavelength are only rough.", "Sunlight (AM1.5G) offers 33.4 mA/cm² above the band gap of 1.39 eV, of which a film 500 nm thick on a mirror, with no reflection at its front, absorbs 13.6 by direct transitions. With only the radiative loss of a perfect absorber with that gap, a film's efficiency would be 13.4%.", "At photon energies where a polarisation has a negative ε₁ and an ε₂ under 0.05, it reflects light and hardly absorbs it, so its k counts as zero in the absorption, the onsets and the efficiency. That holds for a uniform film, and for these smeared lines, which have no far tails. Lines with tails could absorb much of that light, and so could a film of very fine grains, unless all three ε₁ are negative. Counting that k would raise the efficiency from 13.4 to 26.7%. Part of the solar current comes from photon energies at which a polarisation has a negative ε₁, and a flat face would reflect over 90% of its light. Leaving those k out would lower the efficiency from 13.4 to 10.8%.", "Local fields would lower the index and the absorption most for light polarised perpendicular to its chains. If p, d or f levels of Au, Sb and Xe form a band edge, spin–orbit coupling mixes them, which can brighten a weak or forbidden transition, though not one that parity forbids, and can shrink the spread between polarisations.", "The remaining notes are on the crystal's structure and ground state.", "In our tests on compounds of Rh, Ir, Pd, Pt or Au with oxygen or a halogen, so narrow a gap in r²SCAN+rVV10 was typically 45 to 65% narrower than HSE06's, which may itself be too wide."]}, "run_times": {"this_property": ["HSE06 single point with band energies (26 atoms, 40 k-points, bands at 7 k-points): 63 s on 32 vCPUs (AMD EPYC).", "r²SCAN+rVV10 single point with independent-particle optics, 2 runs (26 atoms, 80 k-points): 42 s (1 k-point for the optics, 35 empty bands) and 18 min (89 empty bands) on 16 vCPUs (AMD EPYC).", "Together these used 5.6 vCPU-hours."]}}